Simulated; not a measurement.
{"formula": "C17H15NO2S", "space_group": "P-1", "property": "orbital make-up of the electronic states", "method": {"name": "r²SCAN+rVV10, with Löwdin's projections of the states", "program": "our DFT code", "known_error": "In our tests on 61 crystals, our DFT code and VASP agreed within 0.05 eV on a centre and 1 point on a share nine times in ten, but another choice of orbitals often changes a share by 10 to 60% of itself, and typically moves a centre by 0.1 eV, or by 0.3 for an early metal's d and 0.7 for a metal's p."}, "notes": ["Our DFT code projects the states on free atoms' orbitals, made orthogonal by Löwdin's method, and our own script averages over energy, so counts and shares are approximate.", "A shell's centre is the mean energy of the middle 80% of its filled states, over all its element's atoms, and its marks are the means around their 10% and 90% points. Its count includes its share of the bonds, so a formally empty shell has one too.", "Energies are from the valence-band top, and states are counted down to −12 eV. A shell may have gaps between its marks, so its centre is a mean and needn't be a level. Weight in a distant band can pull a mark far out, and the centre too.", "The shares of the highest filled and the lowest empty state are means over any states that are degenerate with them. Those within 0.3 eV can differ, since a flatter band nearby can outweigh that state.", "The rest of the states lies in shells that aren't named, such as most elements' outer s, or in no orbital, as between the atoms.", "The remaining notes are on the crystal's structure and ground state.", "In a crystal of molecules, the gap in r²SCAN+rVV10 was typically 35 to 45% narrower than by G₀W₀ in our tests."], "caution": "Some of these results are doubtful; see the notes after them.", "structure": {"cell": {"a": 7.572, "b": 9.371, "c": 10.631, "alpha": 77.4, "beta": 72.17, "gamma": 80.77}, "sites": [["C", "2i", -0.0006, 0.1615, 0.3881], ["C", "2i", 0.0461, 0.0882, 0.2801], ["C", "2i", 0.0679, 0.4631, 0.3093], ["C", "2i", 0.0897, 0.958, 0.7616], ["C", "2i", 0.1457, 0.2128, 0.4315], ["C", "2i", 0.1717, 0.3745, 0.3822], ["C", "2i", 0.1896, 0.8124, 0.5446], ["C", "2i", 0.2772, 0.9305, 0.693], ["C", "2i", 0.3071, 0.4291, 0.4316], ["C", "2i", 0.3266, 0.8574, 0.5839], ["C", "2i", 0.3263, 0.6424, 0.1493], ["C", "2i", 0.2991, 0.3476, 0.9953], ["C", "2i", 0.348, 0.4121, 0.8607], ["C", "2i", 0.3763, 0.7039, 0.0132], ["C", "2i", 0.3741, 0.0739, 0.8137], ["C", "2i", 0.4372, 0.2898, 0.0588], ["C", "2i", 0.4649, 0.5826, 0.2128], ["H", "2i", 0.043, 0.5814, 0.7101], ["H", "2i", 0.048, 0.0171, 0.8446], ["H", "2i", 0.1122, 0.1921, 0.5411], ["H", "2i", 0.1919, 0.0644, 0.2275], ["H", "2i", 0.1532, 0.3431, 0.0509], ["H", "2i", 0.2289, 0.7574, 0.4586], ["H", "2i", 0.2795, 0.1484, 0.3964], ["H", "2i", 0.2418, 0.4567, 0.8099], ["H", "2i", 0.2677, 0.7464, 0.9639], ["H", "2i", 0.2896, 0.1709, 0.7778], ["H", "2i", 0.2998, 0.0239, 0.9157], ["H", "2i", 0.4017, 0.2411, 0.1643], ["H", "2i", 0.4721, 0.8406, 0.5284], ["H", "2i", 0.5201, 0.5505, 0.3947], ["H", "2i", 0.5057, 0.1053, 0.815], ["O", "2i", 0.3127, 0.3824, 0.5493], ["O", "2i", 0.4206, 0.9724, 0.7238], ["N", "2i", 0.4257, 0.527, 0.3514], ["S", "2i", 0.0877, 0.65, 0.2408]], "relaxed_in": "r²SCAN+rVV10", "starting_structure": "a measured one from the Crystallography Open Database"}, "values": {"filled_shells": {"C 2p": {"electrons_per_atom": 2.8, "centre_eV": -5.16, "lower_mark_eV": -9.7, "upper_mark_eV": -1.3}, "H 1s": {"electrons_per_atom": 0.7, "centre_eV": -6.02, "lower_mark_eV": -10.2, "upper_mark_eV": -3.2}, "O 2p": {"electrons_per_atom": 4.4, "centre_eV": -4.17, "lower_mark_eV": -7.8, "upper_mark_eV": -1.2}, "N 2p": {"electrons_per_atom": 3.7, "centre_eV": -6.19, "lower_mark_eV": -11.1, "upper_mark_eV": -1.3}, "S 3p": {"electrons_per_atom": 3.9, "centre_eV": -3.02, "lower_mark_eV": -7.3, "upper_mark_eV": -0.3}}, "shares_within_0.3_eV_of_the_valence_band_top_percent": {"C 2p": 60, "S 3p": 19, "O 2p": 12, "N 2p": 4, "H 1s": 3, "the rest": 2}, "shares_within_0.3_eV_of_the_conduction_band_bottom_percent": {"C 2p": 73, "O 2p": 11, "N 2p": 5, "S 3p": 2, "H 1s": 2, "the rest": 7}, "shares_of_the_highest_filled_state_percent": {"C 2p": 67, "O 2p": 14, "S 3p": 12, "N 2p": 3, "H 1s": 3, "the rest": 1}, "shares_of_the_lowest_empty_state_percent": {"C 2p": 73, "O 2p": 9, "N 2p": 5, "S 3p": 2, "H 1s": 2, "the rest": 9}}, "ground_state": {"method": "r²SCAN+rVV10", "program": "our DFT code", "energy_above_hull_meV_per_atom": 208, "magnetic_order": "none"}, "notes_on_the_results": {"notes": ["What a shell has below the lowest energy that is counted, as in the 2s bands of N, O and F, is left out, so its count can be short. That limit may run through a band here, so the marks and centres of H 1s and N 2p may depend on it.", "The remaining notes are on the crystal's structure and ground state.", "Its volume ends 7% smaller than in the measured structure from which it began. The calculation leaves out thermal and zero-point expansion."]}, "run_times": {"this_property": ["Our DFT code, r²SCAN+rVV10 single point with density of states (72 atoms, 36 k-points, 288-point k-mesh for the density of states): 4.2 min on 16 vCPUs (Intel Xeon)."]}}